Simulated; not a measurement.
{"formula": "Zr2Ni2In", "space_group": "P4/mbm", "property": "orbital make-up of the electronic states", "method": {"name": "r²SCAN, with Löwdin's projections of the states", "program": "our DFT code", "known_error": "In our tests on 61 crystals, our DFT code and VASP agreed within 0.05 eV on a centre and 1 point on a share nine times in ten, but another choice of orbitals often changes a share by 10 to 60% of itself, and typically moves a centre by 0.1 eV, or by 0.3 for an early metal's d and 0.7 for a metal's p."}, "notes": ["Our DFT code projects the states on free atoms' orbitals, made orthogonal by Löwdin's method, and our own script averages over energy, so counts and shares are approximate.", "A shell's centre is the mean energy of the middle 80% of its filled states, over all its element's atoms, and its marks are the means around their 10% and 90% points. Its count includes its share of the bonds, so a formally empty shell has one too.", "Energies are from the Fermi level, and states are counted down to −12 eV, or −17 for Zr 4d, In 5s and In 5p. A shell may have gaps between its marks, so its centre is a mean and needn't be a level. Weight in a distant band can pull a mark far out, and the centre too.", "Densities of states are of both spins, and are converged to about 5%, except beside narrow peaks and in dips. Those at the Fermi level are averaged over about 0.1 eV, so beside a steep edge they take in its tail.", "The rest of the states lies in shells that aren't named, such as most elements' outer s, or in no orbital, as between the atoms. Most metals' empty p shells aren't projected on, so their neighbours' counts and shares take in part of that weight.", "These states are calculated without spin–orbit coupling, which would split In 5p."], "structure": {"cell": {"a": 7.178, "c": 3.323}, "sites": [["Zr", "4g", 0.1678, 0.6678, 0], ["Ni", "4h", 0.3752, 0.8752, 0.5], ["In", "2b", 0, 0, 0.5]], "relaxed_in": "r²SCAN", "starting_structure": "a calculated one from the Materials Project"}, "values": {"filled_shells": {"Zr 4d": {"electrons_per_atom": 3.1, "centre_eV": -2.33, "lower_mark_eV": -4.6, "upper_mark_eV": -0.4}, "Ni 3d": {"electrons_per_atom": 8.8, "centre_eV": -2.21, "lower_mark_eV": -3.2, "upper_mark_eV": -1.2}, "In 5s": {"electrons_per_atom": 1.1, "centre_eV": -6.35, "lower_mark_eV": -7.9, "upper_mark_eV": -2.8}, "In 5p": {"electrons_per_atom": 2.5, "centre_eV": -2.8, "lower_mark_eV": -5.6, "upper_mark_eV": -0.6}}, "states_at_the_fermi_level_per_eV_per_atom": 0.56, "mean_states_per_eV_per_atom_in_ranges_from_the_fermi_level": {"−1.5 to 0 eV": 0.87, "−0.3 to 0 eV": 0.64, "0 to 0.3 eV": 0.5, "0 to 1.5 eV": 0.61}, "shares_at_the_fermi_level_percent": {"Zr 4d": 49, "Ni 3d": 23, "In 5p": 12, "In 5s": 1, "the rest": 16}, "states_at_the_fermi_level_per_eV_per_atom_of_its_element": {"Zr 4d": 0.68, "Ni 3d": 0.32, "In 5s": 0.018, "In 5p": 0.33}}, "ground_state": {"method": "r²SCAN", "program": "our DFT code", "energy_above_hull_meV_per_atom": 0, "magnetic_order": "none"}, "notes_on_the_results": {"notes": ["Within 1.5 eV of the Fermi level the density of states, per eV and atom and averaged over about 0.1 eV, is highest (1.31) at −1.40 eV. Within 1.5 eV of the Fermi level it is lowest (0.44) at +0.70 eV."]}, "run_times": {"this_property": ["Our DFT code, r²SCAN single point with density of states (10 atoms, 275 k-points, 1,620-point k-mesh for the density of states): 15 s on 16 vCPUs (AMD EPYC)."]}}